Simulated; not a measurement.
{"pair": "Sn–Au", "atomic_numbers": [50, 79], "series": ["Short-range repulsion between Sn and another atom", "Short-range repulsion between Au and another atom"], "about": "The energy of two neutral atoms as they're pushed together, over that of the separate atoms in the same method. It sets how an ion scatters and slows in plasma etching, sputtering and implantation. Each value is that of the lowest electronic state found with the nuclei at rest. A real collision can be too fast to stay in that state, and can eject electrons, and in a solid the neighbours change the last few eV.", "method": "All-electron calculations in PySCF, spin-unrestricted, with scalar relativity (spin-free X2C), Gaussian nuclei, density fitting and no spin–orbit coupling. The basis is Dyall's uncontracted all-electron triple-zeta one, to which we added even-tempered diffuse functions, and d and f functions in its gaps. It has no counterpoise correction. Of the functionals, r²SCAN is the main one, and only ωB97M-V has a term for dispersion.", "search": "At each distance r²SCAN searched the spins and the numbers of filled σ, π, δ and φ orbitals, in the like double-zeta basis, with real orbitals and the symmetry C2v. It moved one electron at a time, tried the neighbouring distances' configurations and orbitals, and tried opposite spins on the two atoms. The other methods ranked up to twelve of its configurations within 2 eV of its lowest, in that basis. Its own lowest few and each of theirs were then run in the triple-zeta basis, where each method gives its lowest. They all start from r²SCAN's orbitals, so they can miss a state that it puts higher or lacks, as where Hartree–Fock would part the two spins further, or slide into another of the same symmetry. No solution's stability was tested, so one may be a saddle point, and too high. For each free atom, up to eight within 2 eV were run in every method. A d-block atom was also run from every high-spin filling of its s and d orbitals, and of their hybrids. Under about 100 eV, Hartree–Fock then made a like search of its own for the pair, and gives the lower of its two results. MP2 and CCSD(T) weren't run on that search's states.", "correlated_methods": "CCSD(T) is unrestricted MP2 in the triple-zeta basis, plus the difference between CCSD(T) and MP2 in the double-zeta one, without its highest empty orbitals. For the pair it's the lowest over the configurations that are lowest in r²SCAN, ωB97M-V or MP2. A run with an amplitude over 0.6 has broken down, and isn't counted, for the pair or for an atom. CCSD(T) also needs the same Hartree–Fock determinant in both bases. So under 100 eV it isn't given where a jump in the difference between their MP2 correlation energies suggests otherwise, as at about 0.2% of points. MP2 and CCSD(T) correlate the outer 25 of the 129 electrons, and are given only at distances where a gap still lies between those and the rest. In MP2 tests of four heavy pairs that freeze shallow shells, that raised the repulsion by up to 4% at 20 to 110 eV, and by up to 16% at a few eV.", "formulas": "ZBL, Kr–C and Molière aren't calculations of this pair. They're the general screened Coulomb formulas that simulators of sputtering and implantation use, with the last two on Firsov's screening length, as in SDTrimSP's manual (Mutzke et al., report IPP 2019-02).", "numerical_checks": "A sample of 89 pairs was searched again, about twice as widely. Atoms with open d shells are the hardest to search, and there is one such atom in 39 of those pairs, and two in 14. Of the sample's 1845 distances, the second search was over 0.05 eV lower at 5 (at worst by 0.08 eV, for Mg–La at 2.2 Å, or 4% of its energy of 2.11 eV), and the first at 4 (at worst by 0.12 eV, for Br–Zr at 2 Å, or 7.1% of its energy of -1.67 eV). At 24 test geometries of 12 pairs, a much finer grid, exact integrals on the same density, and dropping fewer nearly dependent functions each moved r²SCAN's repulsion by at most 0.004 eV, and at most 0.7%.", "lab_check": "This sort of pair hasn't been checked against measurements, which we have only for pairs of noble gases. Pairs of noble gases missed our check against 26 curves of 14 pairs, which were fitted to the scattering of fast beams between 1954 and 1974, and mostly come from one review (Leonas, Sov. Phys. Usp. 15, 266 (1973)). At the middles of those curves, from 0.4 to 78 eV, r²SCAN's closest approach is off by a mean 5.4% (the mark was 5%, the signed mean is +3.7% and the worst 13%), CCSD(T)'s by 5.4% and the ZBL formula's by 9.7%. In its changes between pairs, of a mean 0.61 Å, r²SCAN is off by 21% (the mark was a third), with the right sign in 219 of the 222 over 0.1 Å.", "free_atoms_in_r²SCAN": {"Sn": {"spin": 2, "highest_filled_level_eV": -4.41}, "Au": {"spin": 1, "highest_filled_level_eV": -6.33}}, "energies_eV": [{"distance_Å": 0.4, "r²SCAN": 8580.8, "LDA": 8558.6, "PBE0": 8575.2, "ωB97M-V": 8580.0, "Hartree–Fock": 8590.3, "ZBL": 9434.7, "Kr–C": 8179.4, "Molière": 9932.1}, {"distance_Å": 0.45, "r²SCAN": 5981.7, "LDA": 5963.5, "PBE0": 5977.8, "ωB97M-V": 5981.8, "Hartree–Fock": 5991.4, "ZBL": 6641.7, "Kr–C": 5682.7, "Molière": 7167.8}, {"distance_Å": 0.5, "r²SCAN": 4316.3, "LDA": 4300.8, "PBE0": 4313.6, "ωB97M-V": 4316.9, "Hartree–Fock": 4326.3, "ZBL": 4783.2, "Kr–C": 4038.2, "Molière": 5250.4}, {"distance_Å": 0.6, "r²SCAN": 2410.0, "LDA": 2398.2, "PBE0": 2408.6, "ωB97M-V": 2411.5, "Hartree–Fock": 2421.0, "ZBL": 2615.2, "Kr–C": 2150.6, "Molière": 2908.3}, {"distance_Å": 0.7, "r²SCAN": 1391.7, "LDA": 1382.0, "PBE0": 1390.7, "ωB97M-V": 1393.1, "Hartree–Fock": 1402.1, "ZBL": 1507.6, "Kr–C": 1207.7, "Molière": 1660.0}, {"distance_Å": 0.8, "r²SCAN": 826.0, "LDA": 818.7, "PBE0": 825.5, "ωB97M-V": 827.3, "Hartree–Fock": 834.5, "ZBL": 904.2, "Kr–C": 704.1, "Molière": 967.7}, {"distance_Å": 0.9, "r²SCAN": 510.1, "LDA": 504.5, "PBE0": 509.9, "ωB97M-V": 511.2, "Hartree–Fock": 517.1, "MP2": 513.1, "CCSD(T)": 514.2, "ZBL": 559.8, "Kr–C": 421.7, "Molière": 573.2}, {"distance_Å": 1.0, "r²SCAN": 324.2, "LDA": 319.7, "PBE0": 324.3, "ωB97M-V": 325.3, "Hartree–Fock": 330.4, "MP2": 326.4, "CCSD(T)": 327.4, "ZBL": 356.0, "Kr–C": 257.5, "Molière": 343.7}, {"distance_Å": 1.1, "r²SCAN": 209.3, "LDA": 205.6, "PBE0": 209.5, "ωB97M-V": 210.3, "Hartree–Fock": 214.7, "MP2": 210.7, "CCSD(T)": 211.8, "ZBL": 231.8, "Kr–C": 159.5, "Molière": 208.2}, {"distance_Å": 1.2, "r²SCAN": 136.3, "LDA": 133.3, "PBE0": 136.7, "ωB97M-V": 137.4, "Hartree–Fock": 141.1, "MP2": 137.0, "CCSD(T)": 138.2, "ZBL": 154.2, "Kr–C": 99.94, "Molière": 127.2}, {"distance_Å": 1.3, "r²SCAN": 87.58, "LDA": 85.24, "PBE0": 88.01, "ωB97M-V": 88.68, "Hartree–Fock": 91.48, "MP2": 87.81, "CCSD(T)": 88.82, "ZBL": 104.6, "Kr–C": 63.15, "Molière": 78.24}, {"distance_Å": 1.4, "r²SCAN": 56.06, "LDA": 54.04, "PBE0": 56.48, "ωB97M-V": 57.04, "Hartree–Fock": 59.19, "MP2": 55.96, "CCSD(T)": 56.87, "ZBL": 72.16, "Kr–C": 40.19, "Molière": 48.41}, {"distance_Å": 1.5, "r²SCAN": 35.16, "LDA": 33.28, "PBE0": 35.57, "ωB97M-V": 36.02, "Hartree–Fock": 38.2, "MP2": 34.82, "CCSD(T)": 35.7, "ZBL": 50.58, "Kr–C": 25.72, "Molière": 30.11}, {"distance_Å": 1.6, "r²SCAN": 21.39, "LDA": 19.79, "PBE0": 21.83, "ωB97M-V": 22.22, "Hartree–Fock": 24.52, "MP2": 21.04, "CCSD(T)": 21.84, "ZBL": 35.96, "Kr–C": 16.55, "Molière": 18.81}, {"distance_Å": 1.8, "r²SCAN": 6.544, "LDA": 5.308, "PBE0": 7.011, "ωB97M-V": 7.318, "Hartree–Fock": 9.468, "MP2": 6.28, "CCSD(T)": 6.918, "ZBL": 18.83, "Kr–C": 6.927, "Molière": 7.425}, {"distance_Å": 2.0, "r²SCAN": 0.318, "LDA": -0.681, "PBE0": 0.771, "ωB97M-V": 1.023, "Hartree–Fock": 2.966, "MP2": 0.188, "CCSD(T)": 0.665, "ZBL": 10.25, "Kr–C": 2.937, "Molière": 2.968}, {"distance_Å": 2.2, "r²SCAN": -2.121, "LDA": -2.957, "PBE0": -1.703, "ωB97M-V": -1.49, "Hartree–Fock": 0.26, "MP2": -2.119, "CCSD(T)": -1.795, "ZBL": 5.739, "Kr–C": 1.258, "Molière": 1.198}, {"distance_Å": 2.4, "r²SCAN": -2.889, "LDA": -3.609, "PBE0": -2.514, "ωB97M-V": -2.328, "Hartree–Fock": -0.757, "MP2": -2.781, "CCSD(T)": -2.587, "ZBL": 3.282, "Kr–C": 0.544, "Molière": 0.488}], "closest_approach": {"about": "The turning point of a head-on collision with that energy in the centre-of-mass frame, by interpolating each method's energies.", "values": [{"energy_eV": 1, "distance_Å": {"r²SCAN": 1.966, "LDA": 1.922, "PBE0": 1.988, "ωB97M-V": 2.001, "Hartree–Fock": 2.124, "MP2": 1.959, "CCSD(T)": 1.983, "ZBL": 2.843, "Kr–C": 2.255, "Molière": 2.24}, "formulas'_errors_in_%_of_r²SCAN's_distance": {"ZBL": 44.6, "Kr–C": 14.7, "Molière": 13.9}, "of_the_methods_but_Hartree–Fock": {"spread_in_%_of_r²SCAN's_distance": 4.0, "against_ZBL": "all stop the atoms closer together"}}, {"energy_eV": 3, "distance_Å": {"r²SCAN": 1.891, "LDA": 1.858, "PBE0": 1.906, "ωB97M-V": 1.916, "Hartree–Fock": 1.998, "MP2": 1.885, "CCSD(T)": 1.903, "ZBL": 2.433, "Kr–C": 1.995, "Molière": 1.998}, "formulas'_errors_in_%_of_r²SCAN's_distance": {"ZBL": 28.6, "Kr–C": 5.5, "Molière": 5.6}, "of_the_methods_but_Hartree–Fock": {"spread_in_%_of_r²SCAN's_distance": 3.1, "against_ZBL": "all stop the atoms closer together"}}, {"energy_eV": 10, "distance_Å": {"r²SCAN": 1.735, "LDA": 1.714, "PBE0": 1.743, "ωB97M-V": 1.749, "Hartree–Fock": 1.789, "MP2": 1.73, "CCSD(T)": 1.742, "ZBL": 2.008, "Kr–C": 1.715, "Molière": 1.736}, "formulas'_errors_in_%_of_r²SCAN's_distance": {"ZBL": 15.7, "Kr–C": -1.2, "Molière": 0.0}, "of_the_methods_but_Hartree–Fock": {"spread_in_%_of_r²SCAN's_distance": 2.0, "against_ZBL": "all stop the atoms closer together"}}, {"energy_eV": 30, "distance_Å": {"r²SCAN": 1.533, "LDA": 1.521, "PBE0": 1.536, "ωB97M-V": 1.539, "Hartree–Fock": 1.555, "MP2": 1.53, "CCSD(T)": 1.536, "ZBL": 1.655, "Kr–C": 1.465, "Molière": 1.501}, "formulas'_errors_in_%_of_r²SCAN's_distance": {"ZBL": 8.0, "Kr–C": -4.4, "Molière": -2.1}, "of_the_methods_but_Hartree–Fock": {"spread_in_%_of_r²SCAN's_distance": 1.2, "against_ZBL": "all stop the atoms closer together"}}, {"energy_eV": 100, "distance_Å": {"r²SCAN": 1.27, "LDA": 1.265, "PBE0": 1.271, "ωB97M-V": 1.273, "Hartree–Fock": 1.28, "MP2": 1.271, "CCSD(T)": 1.273, "ZBL": 1.312, "Kr–C": 1.2, "Molière": 1.249}, "formulas'_errors_in_%_of_r²SCAN's_distance": {"ZBL": 3.3, "Kr–C": -5.5, "Molière": -1.6}, "of_the_methods_but_Hartree–Fock": {"spread_in_%_of_r²SCAN's_distance": 0.7, "against_ZBL": "all stop the atoms closer together"}}, {"energy_eV": 300, "distance_Å": {"r²SCAN": 1.018, "LDA": 1.014, "PBE0": 1.018, "ωB97M-V": 1.018, "Hartree–Fock": 1.022, "MP2": 1.019, "CCSD(T)": 1.02, "ZBL": 1.039, "Kr–C": 0.969, "Molière": 1.027}, "formulas'_errors_in_%_of_r²SCAN's_distance": {"ZBL": 2.1, "Kr–C": -4.8, "Molière": 0.9}, "of_the_methods_but_Hartree–Fock": {"spread_in_%_of_r²SCAN's_distance": 0.6, "against_ZBL": "all stop the atoms closer together"}}, {"energy_eV": 1000, "distance_Å": {"r²SCAN": 0.763, "LDA": 0.761, "PBE0": 0.762, "ωB97M-V": 0.763, "Hartree–Fock": 0.764, "ZBL": 0.78, "Kr–C": 0.734, "Molière": 0.794}, "formulas'_errors_in_%_of_r²SCAN's_distance": {"ZBL": 2.3, "Kr–C": -3.7, "Molière": 4.1}, "of_the_methods_but_Hartree–Fock": {"spread_in_%_of_r²SCAN's_distance": 0.2, "against_ZBL": "all stop the atoms closer together"}}, {"energy_eV": 3000, "distance_Å": {"r²SCAN": 0.561, "LDA": 0.56, "PBE0": 0.561, "ωB97M-V": 0.561, "Hartree–Fock": 0.562, "ZBL": 0.576, "Kr–C": 0.546, "Molière": 0.595}, "formulas'_errors_in_%_of_r²SCAN's_distance": {"ZBL": 2.7, "Kr–C": -2.7, "Molière": 5.9}, "of_the_methods_but_Hartree–Fock": {"spread_in_%_of_r²SCAN's_distance": 0.1, "against_ZBL": "all stop the atoms closer together"}}]}, "momentum_transfer_cross_section": {"about": "The classical scattering integral of 1 − cos θ over the impact area, at that energy in the centre-of-mass frame, by our own quadrature. A calculated curve counts only where it's positive, so the pair's attraction is left out. The nuclear stopping is the energy that the moving atom loses to one at rest, integrated over the impact area, and so is that area times half its loss in a head-on collision. It's for the elements' mean masses, and leaves out electronic stopping.", "values": [{"energy_eV": 100, "area_Å²": {"r²SCAN": 5.75, "LDA": 5.7, "PBE0": 5.76, "ωB97M-V": 5.77, "Hartree–Fock": 5.82, "MP2": 5.75, "CCSD(T)": 5.77, "ZBL": 6.2, "Kr–C": 5.09, "Molière": 5.46}, "formulas'_errors_in_%_of_r²SCAN's_area": {"ZBL": 7.7, "Kr–C": -11.5, "Molière": -5.1}, "nuclear_stopping": {"Sn on Au": {"energy_in_the_laboratory_eV": 160, "eV_Å²": {"r²SCAN": 433.0, "ZBL": 466.0}}, "Au on Sn": {"energy_in_the_laboratory_eV": 266, "eV_Å²": {"r²SCAN": 718.0, "ZBL": 773.0}}}}, {"energy_eV": 300, "area_Å²": {"r²SCAN": 3.82, "LDA": 3.79, "PBE0": 3.82, "ωB97M-V": 3.82, "Hartree–Fock": 3.85, "MP2": 3.83, "CCSD(T)": 3.83, "ZBL": 3.95, "Kr–C": 3.4, "Molière": 3.77}, "formulas'_errors_in_%_of_r²SCAN's_area": {"ZBL": 3.6, "Kr–C": -10.9, "Molière": -1.2}, "nuclear_stopping": {"Sn on Au": {"energy_in_the_laboratory_eV": 481, "eV_Å²": {"r²SCAN": 861.0, "ZBL": 892.0}}, "Au on Sn": {"energy_in_the_laboratory_eV": 798, "eV_Å²": {"r²SCAN": 1430.0, "ZBL": 1480.0}}}}, {"energy_eV": 1000, "area_Å²": {"r²SCAN": 2.2, "LDA": 2.19, "PBE0": 2.2, "ωB97M-V": 2.2, "Hartree–Fock": 2.21, "ZBL": 2.29, "Kr–C": 2.02, "Molière": 2.33}, "formulas'_errors_in_%_of_r²SCAN's_area": {"ZBL": 3.9, "Kr–C": -8.1, "Molière": 6.0}, "nuclear_stopping": {"Sn on Au": {"energy_in_the_laboratory_eV": 1603, "eV_Å²": {"r²SCAN": 1650.0, "ZBL": 1720.0}}, "Au on Sn": {"energy_in_the_laboratory_eV": 2659, "eV_Å²": {"r²SCAN": 2750.0, "ZBL": 2850.0}}}}, {"energy_eV": 3000, "area_Å²": {"r²SCAN": 1.24, "LDA": 1.23, "PBE0": 1.24, "ωB97M-V": 1.24, "Hartree–Fock": 1.24, "ZBL": 1.29, "Kr–C": 1.16, "Molière": 1.37}, "formulas'_errors_in_%_of_r²SCAN's_area": {"ZBL": 4.4, "Kr–C": -6.6, "Molière": 10.6}, "nuclear_stopping": {"Sn on Au": {"energy_in_the_laboratory_eV": 4808, "eV_Å²": {"r²SCAN": 2790.0, "ZBL": 2920.0}}, "Au on Sn": {"energy_in_the_laboratory_eV": 7978, "eV_Å²": {"r²SCAN": 4630.0, "ZBL": 4840.0}}}}]}, "electronic_states": {"about": "In r²SCAN. The screening is the energy as a share of the bare nuclei's repulsion. The spin is the excess of electrons with one spin over those with the other, or 2S. Where S² is well over S(S + 1), the determinant mixes several spin states, and its spin needn't be the true ground state's. Other methods' spins are given where their lowest configuration's differs. A dipole is positive if the second atom's end is. The next configuration's energy is over the lowest's, and is given only where one that was run lies within 1 eV. It has to differ in its numbers of σ, π, δ or φ electrons, or of doubly filled orbitals.", "values": [{"distance_Å": 0.4, "screening": 0.0603, "electrons": "45 σ, 52 π, 24 δ, 8 φ", "spin": 1, "S²": 0.76, "highest_filled_level_eV": -3.02, "dipole_D": 0.78, "next_configuration_eV": 0.61, "starts_tried": 8}, {"distance_Å": 0.45, "screening": 0.0473, "electrons": "45 σ, 52 π, 24 δ, 8 φ", "spin": 1, "S²": 0.75, "highest_filled_level_eV": -6.02, "dipole_D": -0.53, "starts_tried": 10}, {"distance_Å": 0.5, "screening": 0.0379, "electrons": "46 σ, 52 π, 24 δ, 7 φ", "spin": 1, "S²": 0.75, "highest_filled_level_eV": -6.35, "dipole_D": 2.24, "next_configuration_eV": 0.07, "starts_tried": 10}, {"distance_Å": 0.6, "screening": 0.0254, "electrons": "46 σ, 53 π, 24 δ, 6 φ", "spin": 1, "S²": 1.76, "highest_filled_level_eV": -2.51, "dipole_D": -1.0, "spin_in_other_methods": {"LDA": 3, "PBE0": 3, "ωB97M-V": 3, "Hartree–Fock": 3}, "next_configuration_eV": 0.62, "starts_tried": 24}, {"distance_Å": 0.7, "screening": 0.0171, "electrons": "46 σ, 55 π, 24 δ, 4 φ", "spin": 1, "S²": 0.76, "highest_filled_level_eV": -3.21, "dipole_D": -1.67, "starts_tried": 17}, {"distance_Å": 0.8, "screening": 0.0116, "electrons": "46 σ, 55 π, 24 δ, 4 φ", "spin": 1, "S²": 0.75, "highest_filled_level_eV": -4.23, "dipole_D": -1.88, "starts_tried": 8}, {"distance_Å": 0.9, "screening": 0.00807, "electrons": "46 σ, 55 π, 24 δ, 4 φ", "spin": 1, "S²": 0.75, "highest_filled_level_eV": -5.71, "dipole_D": -1.35, "starts_tried": 6}, {"distance_Å": 1.0, "screening": 0.0057, "electrons": "46 σ, 55 π, 24 δ, 4 φ", "spin": 1, "S²": 0.76, "highest_filled_level_eV": -6.01, "dipole_D": -0.8, "starts_tried": 6}, {"distance_Å": 1.1, "screening": 0.00405, "electrons": "46 σ, 55 π, 24 δ, 4 φ", "spin": 1, "S²": 0.76, "highest_filled_level_eV": -5.39, "dipole_D": -0.2, "starts_tried": 9}, {"distance_Å": 1.2, "screening": 0.00288, "electrons": "47 σ, 54 π, 24 δ, 4 φ", "spin": 3, "S²": 3.76, "highest_filled_level_eV": -4.52, "dipole_D": -1.29, "spin_in_other_methods": {"ωB97M-V": 1}, "next_configuration_eV": 0.12, "starts_tried": 13}, {"distance_Å": 1.3, "screening": 0.002, "electrons": "47 σ, 54 π, 24 δ, 4 φ", "spin": 3, "S²": 3.76, "highest_filled_level_eV": -5.29, "dipole_D": -0.96, "starts_tried": 11}, {"distance_Å": 1.4, "screening": 0.00138, "electrons": "47 σ, 54 π, 24 δ, 4 φ", "spin": 3, "S²": 3.76, "highest_filled_level_eV": -4.95, "dipole_D": -0.72, "spin_in_other_methods": {"LDA": 1}, "next_configuration_eV": 0.23, "starts_tried": 12}, {"distance_Å": 1.5, "screening": 0.000927, "electrons": "48 σ, 53 π, 24 δ, 4 φ", "spin": 1, "S²": 0.76, "highest_filled_level_eV": -4.56, "dipole_D": -0.35, "spin_in_other_methods": {"Hartree–Fock": 3}, "next_configuration_eV": 0.42, "starts_tried": 10}, {"distance_Å": 1.6, "screening": 0.000602, "electrons": "48 σ, 53 π, 24 δ, 4 φ", "spin": 1, "S²": 0.76, "highest_filled_level_eV": -4.38, "dipole_D": -0.12, "spin_in_other_methods": {"Hartree–Fock": 3}, "next_configuration_eV": 0.85, "starts_tried": 10}, {"distance_Å": 1.8, "screening": 0.000207, "electrons": "48 σ, 53 π, 24 δ, 4 φ", "spin": 1, "S²": 0.76, "highest_filled_level_eV": -4.2, "dipole_D": 0.08, "starts_tried": 10}, {"distance_Å": 2.0, "screening": 1.12e-05, "electrons": "48 σ, 53 π, 24 δ, 4 φ", "spin": 1, "S²": 0.76, "highest_filled_level_eV": -4.16, "dipole_D": 0.04, "starts_tried": 10}, {"distance_Å": 2.2, "screening": -8.2e-05, "electrons": "48 σ, 53 π, 24 δ, 4 φ", "spin": 1, "S²": 0.76, "highest_filled_level_eV": -4.19, "dipole_D": -0.21, "starts_tried": 13}, {"distance_Å": 2.4, "screening": -0.000122, "electrons": "48 σ, 53 π, 24 δ, 4 φ", "spin": 1, "S²": 0.76, "highest_filled_level_eV": -4.27, "dipole_D": -0.64, "starts_tried": 14}]}, "convergence_with_the_basis": [{"distance_Å": 0.6, "r²SCAN_eV": {"double_zeta": 2444.1, "triple_zeta": 2410.0, "quadruple_zeta": 2399.0}, "triple_over_quadruple_in_%": 0.5}, {"distance_Å": 1.0, "r²SCAN_eV": {"double_zeta": 330.5, "triple_zeta": 324.2, "quadruple_zeta": 322.2}, "triple_over_quadruple_in_%": 0.6}, {"distance_Å": 1.5, "r²SCAN_eV": {"double_zeta": 35.85, "triple_zeta": 35.16, "quadruple_zeta": 35.0}, "triple_over_quadruple_in_%": 0.4}, {"distance_Å": 1.8, "r²SCAN_eV": {"double_zeta": 6.83, "triple_zeta": 6.544, "quadruple_zeta": 6.483}, "triple_over_quadruple_in_%": 0.9}], "against_VASP": {"about": "How close VASP's PAW files can come. These are other runs than those above: r²SCAN without spin and with Fermi smearing of 0.3 eV, for the pair and its atoms, so that both codes treat spin and occupations alike. The values are free energies. VASP had its PBE-made files, a cubic box of 11 Å and the stated cutoff. Its error is against PySCF with all electrons, and includes those of its frozen cores, its overlapping spheres, its cutoff and its box, and that of PySCF's basis. The box's reached 3.5% in tests with Cs, at 3 eV. VASP's error is given as a percentage only where the all-electron repulsion is over 3 eV. A null is a run that didn't converge or finish, as VASP's may not where its spheres overlap far.", "values": [{"distance_Å": 1.1, "all_electrons_eV": 209.2, "VASP_eV": {"Sn and Au at 400 eV": 66.43, "Sn_d and Au at 400 eV": 85.66, "Sn_sv_GW and Au_sv_GW at 900 eV": 210.1}, "error_in_%": {"Sn and Au at 400 eV": -68.2, "Sn_d and Au at 400 eV": -59.0, "Sn_sv_GW and Au_sv_GW at 900 eV": 0.5}}, {"distance_Å": 1.2, "all_electrons_eV": 136.2, "VASP_eV": {"Sn and Au at 400 eV": 47.22, "Sn_d and Au at 400 eV": 59.6, "Sn_sv_GW and Au_sv_GW at 900 eV": 137.1}, "error_in_%": {"Sn and Au at 400 eV": -65.3, "Sn_d and Au at 400 eV": -56.2, "Sn_sv_GW and Au_sv_GW at 900 eV": 0.7}}, {"distance_Å": 1.3, "all_electrons_eV": 88.0, "VASP_eV": {"Sn and Au at 400 eV": 33.73, "Sn_d and Au at 400 eV": 43.36, "Sn_sv_GW and Au_sv_GW at 900 eV": 89.57}, "error_in_%": {"Sn and Au at 400 eV": -61.7, "Sn_d and Au at 400 eV": -50.7, "Sn_sv_GW and Au_sv_GW at 900 eV": 1.8}}, {"distance_Å": 1.4, "all_electrons_eV": 56.03, "VASP_eV": {"Sn and Au at 400 eV": 24.15, "Sn_d and Au at 400 eV": 32.16, "Sn_sv_GW and Au_sv_GW at 900 eV": 57.63}, "error_in_%": {"Sn and Au at 400 eV": -56.9, "Sn_d and Au at 400 eV": -42.6, "Sn_sv_GW and Au_sv_GW at 900 eV": 2.9}}, {"distance_Å": 1.5, "all_electrons_eV": 35.0, "VASP_eV": {"Sn and Au at 400 eV": 17.03, "Sn_d and Au at 400 eV": 23.39, "Sn_sv_GW and Au_sv_GW at 900 eV": 35.94}, "error_in_%": {"Sn and Au at 400 eV": -51.3, "Sn_d and Au at 400 eV": -33.2, "Sn_sv_GW and Au_sv_GW at 900 eV": 2.7}}, {"distance_Å": 1.6, "all_electrons_eV": 21.24, "VASP_eV": {"Sn and Au at 400 eV": 11.48, "Sn_d and Au at 400 eV": 16.11, "Sn_sv_GW and Au_sv_GW at 900 eV": 21.64}, "error_in_%": {"Sn and Au at 400 eV": -46.0, "Sn_d and Au at 400 eV": -24.2, "Sn_sv_GW and Au_sv_GW at 900 eV": 1.9}}, {"distance_Å": 1.8, "all_electrons_eV": 6.397, "VASP_eV": {"Sn and Au at 400 eV": 3.733, "Sn_d and Au at 400 eV": 5.702, "Sn_sv_GW and Au_sv_GW at 900 eV": 6.437}, "error_in_%": {"Sn and Au at 400 eV": -41.6, "Sn_d and Au at 400 eV": -10.9, "Sn_sv_GW and Au_sv_GW at 900 eV": 0.6}}, {"distance_Å": 2.0, "all_electrons_eV": 0.181, "VASP_eV": {"Sn and Au at 400 eV": -0.468, "Sn_d and Au at 400 eV": 0.171, "Sn_sv_GW and Au_sv_GW at 900 eV": 0.175}}, {"distance_Å": 2.2, "all_electrons_eV": -2.24, "VASP_eV": {"Sn and Au at 400 eV": -2.379, "Sn_d and Au at 400 eV": -2.224, "Sn_sv_GW and Au_sv_GW at 900 eV": -2.24}}, {"distance_Å": 2.4, "all_electrons_eV": -2.985, "VASP_eV": {"Sn and Au at 400 eV": -3.022, "Sn_d and Au at 400 eV": -2.98, "Sn_sv_GW and Au_sv_GW at 900 eV": -2.976}}]}, "run_times": ["a free atom's levels in PySCF, in r²SCAN and then Hartree–Fock, to choose its frozen core, 2 runs (1 atoms): 9 to 28 s each on 16 vCPUs (AMD EPYC).", "all-electron runs of a free atom in PySCF: a search of its configurations in r²SCAN, and then LDA, PBE0, ωB97M-V, Hartree–Fock, MP2 and CCSD(T), 2 runs (1 atoms): 31 to 216 s each on 16 vCPUs (AMD EPYC).", "all-electron runs of the pair at each distance in PySCF: a search of its configurations in r²SCAN, and then LDA, PBE0, ωB97M-V, Hartree–Fock, MP2 and CCSD(T) (2 atoms): 6,088 s on 32 vCPUs (AMD EPYC).", "a search of the pair's configurations, in all-electron Hartree–Fock in PySCF (2 atoms): 2,478 s on 32 vCPUs (Intel Xeon).", "all-electron runs of a free atom in PySCF, from each high-spin filling of its s and d orbitals: r²SCAN, LDA, PBE0, ωB97M-V, Hartree–Fock, MP2 and CCSD(T) (1 atoms): 109 s on 16 vCPUs (AMD EPYC).", "all-electron r²SCAN single points without spin in PySCF, of the pair and its atoms (2 atoms): 280 s on 16 vCPUs (AMD EPYC)."]}